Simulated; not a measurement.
{"material": "amorphous La₆₆Ti₂₁Zr₁₃ oxide", "family": "amorphous high-κ oxides", "design": {"base": "La", "second": "Ti", "second_percent": 21, "third": "Zr", "third_percent": 13, "fourth": null, "fourth_percent": 0, "nitrogen": 0}, "nominal_atomic_percent": {"La": 24.72, "O": 62.55, "Ti": 7.87, "Zr": 4.87}, "method": "One cell of this glass, which learned potentials quenched from the melt and DFT then relaxed. One cell's values scatter about the glass's. Springs kept the hot anions from pairing. So fast a quench leaves more disorder than a real glass has, and the composition may really crystallise or unmix. VASP then calculated the cells in r²SCAN+rVV10 at one k-point, without spin. A cell counts as relaxed if no force is over 0.15 eV/Å. A learned potential proposes how the ions follow a strain or a field, and directions in which it slides are pinned. That can leave one cell's modulus a fifth too high. The moduli are Voigt's averages, an upper bound. Neighbours are counted within 1.32 times the cation's usual distance to its three nearest anions, and their means are over the cations. The mean bond length averages each kind of bond's median. The formation energy is from the elements' crystals and molecules, whose runs had their own cutoff and k-meshes, with no correction. The electrons' responses are plain r²SCAN's. The spectrum is of independent electrons on a finer mesh, with the empty bands raised by HSE06's shift. Tauc's line is fitted where α is 30,000 to 200,000 per cm, and no gap is given where it ends well below the cells' lowest transitions. The index is at 633 nm, from ε∞ in a finite field, with that spectrum's dispersion.", "check_against_measurements": {"summary": "Against measurements on dense films and bulk glasses of oxides and oxynitrides, this method's mean error, and its root-mean-square error in a change, were: density 1% low and 5% (45 cases); Young's modulus 18% low and 21% (29 cases); index 1% high and 3% (34 cases); dielectric constant κ 3% low and 37% (76 cases); Tauc gap 13% low and 23% (31 cases, and 1 with no value). Over amorphous materials of all sorts, they were 1% high and 2% for 50 bond lengths, and 1% high and 13% for 53 coordination numbers. No formation energy or thermal conductivity was compared.", "properties": {"density": {"bar": "met", "least_change_taken_as_resolved": "12%"}, "Young's modulus": {"bar": "missed, with an error in a change of 21% (23% among films), against a bar of 11% and 64% for predicting no change", "least_change_taken_as_resolved": "26%"}, "refractive index": {"bar": "missed, with an error in a change of 4.1% among films, against a bar of 3.5% and 19% for predicting no change", "least_change_taken_as_resolved": "7%"}, "dielectric constant κ": {"bar": "missed, with an error in a change of 37% (45% among films), against a bar of 15% and 90% for predicting no change", "least_change_taken_as_resolved": "57%"}, "Tauc gap": {"bar": "missed, with an error in a change of 23%, against a bar of 9% and 39% for predicting no change", "least_change_taken_as_resolved": "26%"}, "mean bond length": {"bar": "missed, with an error in a change of 2.7% among films, against a bar of 2% and 22% for predicting no change", "least_change_taken_as_resolved": "4%"}, "mean coordination number": {"bar": "missed, with an error in a change of 13% (15% among films), against a bar of 10% and 69% for predicting no change", "least_change_taken_as_resolved": "17%"}}}, "known_limit": "In the comparison with measurements, five of nine films with much La or Zr had a calculated κ of 1.6 to 1.8 times the measured one, though two of LaLuO₃ had a third too little. So a rise in κ that comes from adding either may not be real.", "atoms_in_the_cell": {"La": 24, "O": 62, "Ti": 8, "Zr": 5}, "density_g_per_cm3": 5.964, "youngs_modulus_gpa": 110.223, "mean_coordination": 6.595, "mean_bond_length_angstrom": 2.341, "formation_energy_ev_per_atom": -3.685, "static_dielectric_constant": 27.357, "refractive_index": 2.156, "tauc_gap_ev": 4.597, "bulk_modulus_gpa": 108.931, "shear_modulus_gpa": 41.395, "electronic_dielectric_constant": 4.484, "hse06_gap_between_levels_at_gamma_ev": 4.593, "failures": [], "structure_from_the_learned_potential": {"cubic_cell_side_angstrom": 11.294, "positions_angstrom": {"La": [[5.596, 8.949, 8.089], [10.406, 1.504, 11.1], [3.285, 0.119, 10.323], [3.014, 3.732, 0.337], [1.109, 10.462, 2.005], [2.095, 6.52, 7.568], [5.9, 5.716, 6.722], [3.476, 7.441, 10.819], [9.259, 3.486, 7.828], [5.777, 5.972, 2.164], [6.218, 4.389, 9.992], [5.356, 1.886, 7.948], [8.883, 0.554, 2.799], [3.151, 11.045, 6.359], [9.574, 7.495, 7.765], [10.025, 5.569, 4.516], [3.19, 4.217, 4.444], [0.381, 1.617, 4.996], [9.415, 8.262, 1.987], [0.418, 9.015, 5.097], [7.829, 10.448, 10.591], [5.962, 1.797, 1.187], [11.274, 5.571, 10.57], [8.008, 0.101, 6.928]], "O": [[4.165, 7.093, 8.601], [7.853, 9.033, 6.649], [2.11, 8.491, 3.35], [4.155, 1.755, 4.922], [2.052, 4.505, 9.181], [9.329, 0.454, 9.129], [0.1, 2.366, 8.759], [10.258, 3.217, 4.126], [6.862, 8.314, 10.122], [8.032, 7.754, 4.117], [0.654, 3.346, 0.358], [9.616, 7.691, 10.281], [4.652, 5.461, 0.14], [9.961, 1.378, 6.639], [5.372, 10.8, 0.34], [10.443, 10.182, 3.484], [8.796, 4.911, 10.68], [6.82, 2.105, 5.879], [8.114, 0.967, 0.624], [10.753, 9.475, 8.426], [5.7, 4.549, 4.541], [2.773, 0.861, 1.343], [11.123, 1.251, 2.15], [5.04, 8.155, 1.212], [10.251, 10.212, 0.396], [4.15, 3.025, 2.363], [10.359, 5.37, 1.755], [0.294, 7.972, 0.988], [2.835, 1.616, 8.191], [8.148, 4.595, 5.932], [7.42, 10.8, 4.526], [10.488, 5.394, 8.334], [5.039, 0.28, 2.946], [4.72, 2.413, 10.471], [7.771, 6.66, 0.975], [1.783, 2.622, 3.329], [5.335, 8.963, 3.691], [7.049, 2.073, 3.42], [1.98, 5.875, 0.696], [3.733, 10.202, 8.457], [1.014, 5.073, 3.499], [0.815, 11.074, 6.473], [6.574, 11.058, 8.723], [4.962, 4.105, 7.902], [9.408, 3.008, 1.48], [2.17, 0.078, 3.981], [6.798, 4.029, 0.997], [5.586, 7.919, 5.867], [1.197, 7.453, 9.571], [11.207, 7.095, 6.239], [7.36, 2.758, 8.776], [10.935, 7.414, 3.518], [2.195, 9.513, 11.254], [5.501, 11.095, 6.165], [1.527, 3.479, 6.369], [7.484, 6.186, 8.69], [2.658, 8.7, 6.008], [7.453, 9.762, 1.81], [3.524, 6.305, 3.137], [0.806, 11.262, 9.953], [3.593, 6.11, 5.799], [8.019, 4.815, 3.209]], "Ti": [[5.863, 0.913, 4.654], [5.636, 9.724, 1.864], [8.606, 4.595, 1.246], [3.271, 1.345, 3.03], [1.699, 3.06, 8.135], [6.968, 8.925, 4.887], [7.265, 3.673, 4.495], [7.987, 6.921, 10.418]], "Zr": [[11.101, 0.228, 8.187], [1.344, 6.781, 2.419], [0.298, 9.147, 10.415], [3.795, 7.812, 4.576], [0.036, 3.453, 2.334]]}}, "structure_relaxed_by_dft": {"cubic_cell_side_angstrom": 11.287, "positions_angstrom": {"La": [[5.581, 8.934, 8.075], [10.397, 1.502, 11.093], [3.289, 0.123, 10.328], [3.015, 3.738, 0.345], [1.11, 10.447, 2.003], [2.079, 6.488, 7.563], [5.895, 5.697, 6.716], [3.475, 7.448, 10.809], [9.24, 3.486, 7.831], [5.77, 5.959, 2.171], [6.222, 4.423, 9.986], [5.341, 1.889, 7.976], [8.879, 0.54, 2.805], [3.145, 11.061, 6.371], [9.567, 7.477, 7.758], [10.019, 5.587, 4.512], [3.191, 4.205, 4.443], [0.358, 1.594, 4.962], [9.416, 8.25, 1.98], [0.43, 9.011, 5.111], [7.804, 10.452, 10.588], [5.958, 1.802, 1.191], [11.271, 5.557, 10.566], [7.997, 0.095, 6.925]], "O": [[4.17, 7.068, 8.602], [7.862, 9.01, 6.645], [2.115, 8.493, 3.349], [4.158, 1.751, 4.924], [2.044, 4.504, 9.176], [9.308, 0.459, 9.127], [0.085, 2.369, 8.762], [10.22, 3.204, 4.101], [6.868, 8.304, 10.087], [8.062, 7.732, 4.11], [0.654, 3.354, 0.358], [9.613, 7.71, 10.298], [4.658, 5.471, 0.15], [9.962, 1.355, 6.632], [5.377, 10.805, 0.332], [10.452, 10.196, 3.517], [8.779, 4.934, 10.662], [6.825, 2.081, 5.896], [8.11, 0.969, 0.642], [10.715, 9.473, 8.404], [5.71, 4.552, 4.532], [2.774, 0.851, 1.341], [11.11, 1.253, 2.162], [5.025, 8.164, 1.203], [10.252, 10.217, 0.414], [4.152, 3.033, 2.361], [10.346, 5.39, 1.755], [0.311, 7.978, 0.988], [2.81, 1.613, 8.204], [8.155, 4.598, 5.923], [7.421, 10.772, 4.528], [10.492, 5.366, 8.319], [5.036, 0.272, 2.948], [4.707, 2.418, 10.479], [7.763, 6.67, 0.974], [1.786, 2.618, 3.306], [5.355, 8.918, 3.677], [7.038, 2.067, 3.435], [1.985, 5.878, 0.687], [3.744, 10.208, 8.473], [1.009, 5.061, 3.487], [0.817, 11.056, 6.473], [6.557, 11.055, 8.714], [4.944, 4.096, 7.893], [9.409, 3.021, 1.445], [2.179, 0.085, 3.98], [6.799, 4.034, 0.989], [5.597, 7.89, 5.858], [1.175, 7.457, 9.547], [11.2, 7.067, 6.225], [7.34, 2.772, 8.791], [10.945, 7.421, 3.512], [2.186, 9.508, 11.237], [5.488, 11.048, 6.141], [1.512, 3.459, 6.36], [7.491, 6.185, 8.656], [2.683, 8.721, 5.999], [7.449, 9.752, 1.804], [3.521, 6.3, 3.132], [0.796, 11.254, 9.942], [3.57, 6.111, 5.792], [8.009, 4.82, 3.193]], "Ti": [[5.858, 0.91, 4.669], [5.632, 9.727, 1.862], [8.599, 4.604, 1.247], [3.27, 1.338, 3.031], [1.681, 3.059, 8.131], [6.989, 8.897, 4.887], [7.279, 3.675, 4.485], [7.992, 6.914, 10.414]], "Zr": [[11.081, 0.225, 8.18], [1.349, 6.782, 2.42], [0.285, 9.147, 10.401], [3.801, 7.81, 4.572], [0.032, 3.455, 2.333]]}}, "run_times": ["melt and quench on the learned potential PET-MAD-S 1.6 (with VASP's single points, to correct its pressure), 6 runs (99 to 104 atoms): 6,145 to 9,306 s each on 4 vCPUs (AMD EPYC, Intel Xeon).", "r²SCAN+rVV10 relaxation in VASP, 6 runs (99 to 104 atoms): 359 to 1,477 s each on 16 vCPUs (AMD EPYC, Intel Xeon).", "r²SCAN response to a field in VASP, 4 runs (99 to 104 atoms): 2,398 to 4,145 s each on 16 vCPUs (AMD EPYC, Intel Xeon).", "r²SCAN+rVV10 force constants in VASP, 4 runs (99 to 104 atoms): 1,089 to 3,893 s each on 16 vCPUs (AMD EPYC, Intel Xeon).", "r²SCAN+rVV10 elastic constants in VASP, 6 runs (99 to 104 atoms): 1,371 to 5,743 s each on 16 vCPUs (AMD EPYC, Intel Xeon).", "HSE06 levels in VASP, 4 runs (99 to 104 atoms): 401 to 632 s each on 16 vCPUs (AMD EPYC, Intel Xeon).", "r²SCAN optical spectrum in VASP, 4 runs (99 to 104 atoms): 1,191 to 1,740 s each on 16 vCPUs (AMD EPYC, Intel Xeon)."]}